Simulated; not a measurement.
{"formula": "AgCd2AlS4", "space_group": "I-42m", "property": "point defect", "of": {"defect": "N on S's site"}, "method": {"name": "DD-RSH-CAM supercell at one k-point, with the atoms held where r²SCAN left them after a search in PBEsol, and corrected for its size", "program": "VASP 6.6.1, with our DFT code for the band gap and the permittivities, and pydefect 0.10.1 for the correction", "known_error": "Four deep acceptors' levels were 0.4 to 1.2 eV deeper than measured."}, "notes": ["Charges from +3 to −1 were calculated, in a supercell of 48 atoms whose images lie 10.7 Å apart. There, at one mean-value k-point, away from Γ, VASP relaxed 16 defect structures with PBEsol, and then, with r²SCAN, the best at each charge that the defect held. A relaxation stops, often at its first step in the second functional, once it is predicted to gain under 4 meV more in the first or 8 meV in the second, and that gain is counted. One that runs out of steps may have up to 50 meV left. The size correction (after Kumagai and Oba) uses a static permittivity of 8.3 to 8.6 by axis.", "Only the nearest neighbours are listed, so longer bonds may be left out.", "The remaining notes are on the crystal's structure and ground state.", "r²SCAN puts Cu's and Ag's filled d levels too high, so such a compound's gap is typically 0.6 to 1.1 eV too narrow, and can close."], "caution": "Some of these results are doubtful; see the notes after them.", "structure": {"cell": {"a": 5.818, "c": 10.997}, "sites": [["Ag", "2a", 0, 0, 0], ["Cd", "4d", 0, 0.5, 0.25], ["Al", "2b", 0, 0, 0.5], ["S", "8i", 0.2271, 0.2271, 0.3843]], "relaxed_in": "r²SCAN", "starting_structure": "a calculated one, made by putting other elements into a structure from the Materials Project or the Crystallography Open Database and relaxing it with the learned potential PET-OMat"}, "values": {"host_band_gap_eV": 3.13, "stable_charges": null, "transition_levels": [{"charges": "+2/0", "above_valence_band_eV": null, "below_conduction_band_eV": null}, {"charges": "0/-1", "above_valence_band_eV": 1.25, "below_conduction_band_eV": 1.88}]}, "ground_state": {"method": "r²SCAN", "program": "our DFT code", "energy_above_hull_meV_per_atom": 0, "magnetic_order": "none"}, "notes_on_the_results": {"notes": ["VASP then ran DD-RSH-CAM on six of the defect's structures and on the perfect cell, with the atoms held. Those are the states that were stable in r²SCAN or might become so, and the hybrid hasn't tested any other charge. The valence-band top is the perfect cell's highest level, moved by r²SCAN's step from its k-point to the true top, and the gap of 3.1 eV is DD-RSH-CAM's by our DFT code. DD-RSH-CAM's share of exact exchange falls from 100% at short range to 19% at long range, which is the inverse of the crystal's electronic permittivity, and is half way between at 0.4 Å.", "The study in r²SCAN has these doubts. The closed shell at a charge of +1 came out unstable beside a stable open one, from whose structure it wasn't started. So a lower form or spin of it may have been missed, and its energy and levels aren't settled. The hybrid ran only on its structures, so a level beside a charge of +1 isn't settled here either.", "As the Fermi level rises through the gap, the defect's charge seems to go from +2 to 0, then −1. (+2/0) isn't settled, and came out 0.58 eV above the valence-band top and 2.55 eV below the conduction-band bottom. It takes more than one electron at once (negative U), and there the charge +1 lies 0.11 eV higher. (0/−1) lies 1.25 eV above the valence-band top and 1.88 eV below the conduction-band bottom.", "Counting from the valence-band top, the study from r²SCAN's energies, in HSE06's gap of 2.5 eV, has (+2/0) at 0.02 eV; (0/−1) at 0.90 eV. That puts (+2/0) 2.45 eV and (0/−1) 1.57 eV below HSE06's conduction-band bottom. Not all of that study's levels are settled.", "At a charge of −1, it has 1 Al at 1.80 Å, 2 Cd at 2.17 Å and 1 Ag at 2.26 Å, where S had 1 Al at 2.26 Å, 2 Cd at 2.54 Å and 1 Ag at 2.58 Å. At a charge of 0, with one unpaired electron and 63% of the atoms' spin on one N, it has 1 Al at 1.85 Å, 1 Ag at 2.20 Å and 2 Cd at 2.25 Å, where S had 1 Al at 2.26 Å, 2 Cd at 2.54 Å and 1 Ag at 2.58 Å. At a charge of +2, with one unpaired electron and 74% of the atoms' spin on one N and one S, it has 1 S at 1.73 Å, 1 Al at 1.87 Å, 1 Cd at 2.31 Å and 1 Ag at 2.41 Å, where S had 1 Al at 2.26 Å, 2 Cd at 2.54 Å and 1 Ag at 2.58 Å (of which 1 Cd is now 4.40 Å away), and lies 1.1 Å off the site, and one S atom has moved 0.9 Å towards the defect's site.", "At a charge of +3, DD-RSH-CAM leaves a force of 1.6 eV/Å, net of any in the perfect cell, on an atom of a localised state that misses being stable by 0.48 eV, so that state might gain up to some tenths of an eV by relaxing."]}, "run_times": {"this_property": ["Our DFT code, r²SCAN DFPT permittivity and Born charges with their ground state (8 atoms, 75 k-points, further k-points of its own for the field's response): 33 s on 4 vCPUs (AMD EPYC).", "Our DFT code, RPA@r²SCAN dielectric matrix at one q-point with its ground state (8 atoms, 4 k-points, 776 empty bands, 150 eV screening cutoff): 13 s on 16 vCPUs (AMD EPYC).", "Our DFT code, DD-RSH-CAM single point (8 atoms, 75 k-points): 41 s on 16 vCPUs (AMD EPYC).", "Our DFT code, DD-RSH-CAM's screened stand-in single point with band energies (8 atoms, 75 k-points, bands at 2 k-points): 58 s on 16 vCPUs (AMD EPYC).", "Our DFT code, r²SCAN single point (8 atoms, 75 k-points): 7 s on 4 vCPUs (AMD EPYC).", "Our DFT code, HSE06 single point with band energies (8 atoms, 75 k-points, bands at 2 k-points): 58 s on 16 vCPUs (AMD EPYC).", "Our DFT code, r²SCAN single point with band energies (8 atoms, 5×5×5 k-mesh, bands at 4 k-points): 8 s on 4 vCPUs (AMD EPYC).", "Our DFT code, r²SCAN DFPT Γ-point phonons, permittivity and Born charges with their ground state (8 atoms, 75 k-points, further k-points of its own for the field's response): 75 s on 4 vCPUs (Intel Xeon 6975P-C).", "pydefect, finite-size charge corrections, 26 runs: 2 to 3 s each on 4 vCPUs (AMD EPYC), summing to 56 s.", "Its runs, timed or not, include those on the perfect crystal, and the semilocal search for the defect's structures."]}}